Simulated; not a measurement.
{"film": "amorphous InGaZnO₄ (cooled at 270 K/ps)", "defect": "an oxygen vacancy", "method": "Plane-wave PAW DFT in VASP 6.6.1, with the potentials In_d, Ga_d_GW, Zn, O and H, at 450 eV, in a periodic amorphous cell of about 72 metal atoms, made self-consistent at the one k-point (¼, ¼, ¼). Each run begins with a rough one in PBEsol, which in a charged cell gives a BRMIX warning, as it starts from neutral atoms. Every run is a single point at a structure that r²SCAN relaxed in our DFT code, in a cell that a learned potential had quenched. A defect's structure is a minimum from a search about one site. It needn't be the lowest there, nor its charge the stable one. The cell has one defect for about 100 O, and a uniform background cancels any charge. Its O are matched to the perfect film's by the least movement, which also names any vacant site, and a distance from the defect is from the nearest of that site and its H. The O K edge is the absorption of X-rays by one O's 1s electron, in the dipole approximation, as the mean of three polarisations. The cell is made self-consistent, without spin, with a whole 1s electron or half of one taken from that O and from the cell, in the meta-GGA r²SCAN or LAK. With that density held, the empty levels are found at four special k-points. A line's energy is its level, plus the cost in total energy of the whole hole in the same functional, plus one constant for each method, which puts crystalline ZnO's highest peak at 537.6 eV, the median of seven published spectra, which span 1.1 eV. Lines are Gaussians, 1 eV wide at half height, and there are no vibrations or excitations of a second electron. Everything is for 528 to 548 eV. The edge is where the cross-section first reaches 0.25 Mb, the mean energy is weighted by it, and a peak is a maximum that stands out by 3% of the highest. An initial-state shift is the depth of r²SCAN's 1s level with no hole, less the mean in the perfect cell. For that, the levels of the half of the atoms that lie furthest from the defect are aligned with the perfect cell's. The O is the hydroxyl's, or at a vacancy the one within 4 Å whose level the vacancy changes most, up or down. It's compared with the O at the same site of the perfect film. A film's spectrum would be the mean over all its O. The initial-state shifts aren't corrected for the charged defect's periodic images or background. In, Ga and Zn count as bonded to O within 2.65, 2.35 and 2.5 Å, and to H within 2.45, 2.2 and 2.25, and H to O within 1.3.", "film's_making": "The film is modelled by 8 cubic, periodic and stoichiometric cells of 168 atoms, with no surface and no hydrogen of their own. A learned potential cooled each from a melt, at 270 K/ps from 1,900 to 700 K, at no pressure. r²SCAN relaxed the cells to zero pressure, though a cube keeps a shear stress of about 1 GPa, and aged them: it put a vacancy (neutral, and +2) or a proton at each O, or a hydride beside each metal atom, relaxed, undid that and relaxed again, and kept any form that was over 0.04 eV lower with no O–O or metal–metal bond. A wider search can still find lower ones. A sputtered or ALD film isn't made so, and its structure may differ.", "known_errors": "At three sites in r²SCAN with a whole hole, a 3×3×3 mesh in place of the four k-points changed the cross-section by 1% on average, and moved the edge and peaks by at most 0.1 eV, though a faint peak can come or go. No larger cell was tried, and no second code has repeated a spectrum.", "lab_check": "Six measured peaks of crystalline β-Ga₂O₃, In₂O₃ and Mg(OH)₂ were compared with our nearest ones. On the scale that we had fixed beforehand, from the highest peaks of ZnO and MgO, r²SCAN's with a whole hole were 1.0 eV off on average, or 30% of the peaks' spacing, which misses our bar of 15%. That matched different peaks of MgO, so after seeing the spectra we set the scale here on ZnO alone. On it the miss is 0.5 eV (15%) with a whole hole in either functional, which is no fresh test. Half a hole does as well on the oxides, but gives no separate first peak in the hydroxide. The heights weren't checked, and we found no measured spectrum of a film like these or of a defect.", "series": "O K edges: oxygen vacancies in amorphous InGaZnO₄ (cooled at 270 K/ps)", "cell": {"name": "cell 2, site 146", "atoms_with_no_defect": "In24 Ga24 Zn24 O96", "side_Å": 13.05, "film's_density_g/cm³": 5.75}, "charge": "+2", "metals_about_the_vacant_site_in_the_perfect_film": "In3", "atoms_within_4_Å_of_the_defect_or_described_below,_by_their_numbers_in_this_cell,_xyz_in_Å": "the vacant site: 0.00 0.00 0.00; O 94: -0.22 -0.13 1.92; In 8: 1.54 -0.99 1.34; O 105: -0.49 0.78 -2.23; In 7: 0.27 2.24 -1.06; In 21: -0.47 -1.27 -2.39; O 88: 1.29 -1.97 -1.52; O 148: -0.07 2.78 0.87; O 155: -1.30 -2.67 -0.87; O 83: 2.22 1.04 2.06; In 15: 0.27 1.81 2.68; O 154: 3.26 -0.58 0.08; O 121: 2.47 2.23 -0.79; O 76: 1.09 -3.01 1.25; O 79: -2.83 -1.03 1.74; Ga 26: -2.45 -2.43 0.57; Ga 38: -1.62 -0.56 3.09; Zn 63: 0.64 -3.49 -0.54; Ga 39: 3.31 0.64 -1.33; O 113: -3.57 0.58 -0.77; O 131: 2.40 0.18 -2.82; O 118: -1.99 1.54 2.83; In 9: -3.51 0.99 1.33; O 134: -1.71 3.27 -1.46", "O": "atom 94", "is": "the most changed O within 4 Å", "neighbours_(and_how_many_O_each_metal_has)": "Ga at 1.87 Å (5 O), In at 2.05 Å (5 O), In at 2.14 Å (6 O)", "from_the_defect_Å": 1.94, "in_the_perfect_film": "Ga at 1.82 Å (5 O), Ga at 1.85 Å (4 O), In at 2.30 Å (6 O), In at 2.62 Å (6 O)", "moved_from_there_Å": 1.21, "initial-state_shift_in_r²SCAN_eV": -0.62, "of_which_the_change_from_the_perfect_film_eV": -0.56, "absorption_in_the_perfect_film": {"cross-section_in_Mb_at_every_0.5_eV_from_528_eV": {"r²SCAN, whole hole": "0.00 0.00 0.00 0.00 0.00 0.00 0.01 0.04 0.09 0.19 0.39 0.68 0.88 0.95 0.93 0.90 0.90 1.00 1.03 0.94 0.89 0.88 0.85 0.80 0.69 0.57 0.53 0.50 0.40 0.32 0.29 0.28 0.26 0.24 0.23 0.26 0.27 0.28 0.29 0.34 0.39", "r²SCAN, half a hole": "0.00 0.00 0.00 0.00 0.00 0.01 0.03 0.06 0.10 0.18 0.32 0.51 0.70 0.88 0.92 0.84 0.84 1.05 1.19 1.11 1.02 1.11 1.20 1.09 0.90 0.83 0.82 0.68 0.53 0.44 0.40 0.37 0.32 0.29 0.30 0.31 0.31 0.31 0.34 0.40 0.44", "LAK, whole hole": "0.00 0.00 0.00 0.00 0.00 0.00 0.01 0.04 0.10 0.20 0.41 0.69 0.86 0.90 0.88 0.88 0.90 0.98 0.98 0.89 0.85 0.84 0.83 0.79 0.68 0.54 0.49 0.47 0.40 0.32 0.29 0.28 0.26 0.24 0.23 0.25 0.26 0.27 0.28 0.33 0.39"}, "peaks_in_eV_(and_Mb)": {"r²SCAN, whole hole": "534.5 (0.95), 536.8 (1.04)", "r²SCAN, half a hole": "534.8 (0.93), 537.0 (1.19), 538.9 (1.20)", "LAK, whole hole": "536.7 (1.00)"}, "edge_eV": {"r²SCAN, whole hole": 532.69, "r²SCAN, half a hole": 532.78, "LAK, whole hole": 532.65}, "mean_energy_eV": {"r²SCAN, whole hole": 538.56, "r²SCAN, half a hole": 539.0, "LAK, whole hole": 538.54}}, "absorption_with_the_defect": {"cross-section_in_Mb_at_every_0.5_eV_from_528_eV": {"r²SCAN, whole hole": "0.00 0.00 0.00 0.00 0.01 0.06 0.17 0.31 0.47 0.64 0.76 0.82 0.79 0.63 0.52 0.51 0.48 0.44 0.50 0.65 0.69 0.64 0.66 0.76 0.87 0.93 0.86 0.70 0.56 0.48 0.44 0.39 0.34 0.33 0.34 0.35 0.38 0.38 0.34 0.30 0.30", "r²SCAN, half a hole": "0.00 0.00 0.00 0.01 0.04 0.11 0.20 0.31 0.45 0.59 0.73 0.89 0.89 0.75 0.69 0.61 0.49 0.45 0.54 0.66 0.69 0.66 0.71 0.81 1.00 1.12 1.07 0.93 0.79 0.68 0.59 0.48 0.43 0.42 0.41 0.43 0.46 0.44 0.38 0.37 0.37", "LAK, whole hole": "0.00 0.00 0.00 0.00 0.02 0.08 0.20 0.33 0.49 0.64 0.74 0.78 0.73 0.60 0.51 0.50 0.46 0.42 0.48 0.61 0.66 0.63 0.65 0.74 0.84 0.89 0.83 0.68 0.55 0.48 0.44 0.38 0.34 0.33 0.34 0.35 0.37 0.36 0.33 0.29 0.29"}, "peaks_in_eV_(and_Mb)": {"r²SCAN, whole hole": "533.6 (0.83), 537.8 (0.69), 540.5 (0.93), 546.3 (0.38)", "r²SCAN, half a hole": "533.7 (0.92), 540.5 (1.13), 546.0 (0.47)", "LAK, whole hole": "533.5 (0.78), 537.9 (0.66), 540.5 (0.89), 546.0 (0.37)"}, "edge_eV": {"r²SCAN, whole hole": 531.29, "r²SCAN, half a hole": 531.25, "LAK, whole hole": 531.19}, "mean_energy_eV": {"r²SCAN, whole hole": 538.79, "r²SCAN, half a hole": 539.05, "LAK, whole hole": 538.76}}, "change_from_the_perfect_film_eV": {"edge": {"r²SCAN, whole hole": -1.4, "r²SCAN, half a hole": -1.53, "LAK, whole hole": -1.46}, "mean energy": {"r²SCAN, whole hole": 0.23, "r²SCAN, half a hole": 0.04, "LAK, whole hole": 0.22}}, "run_times": ["r²SCAN ground state, with core levels and field gradients, in VASP, 2 runs (167 to 168 atoms): 799 to 886 s each on 16 vCPUs (AMD EPYC, Intel Xeon).", "r²SCAN single point with a core hole, and its absorption at that density, in VASP, 2 runs (167 to 168 atoms): 1,648 to 2,084 s each on 16 vCPUs (AMD EPYC, Intel Xeon).", "r²SCAN single point with half a core hole, and its absorption at that density, in VASP, 2 runs (167 to 168 atoms): 2,148 to 2,693 s each on 16 vCPUs (AMD EPYC, Intel Xeon).", "LAK single point with a core hole, and its absorption at that density, in VASP, 2 runs (167 to 168 atoms): 2,411 to 2,897 s each on 16 vCPUs (Intel Xeon).", "LAK ground state, with core levels and field gradients, in VASP, 2 runs (167 to 168 atoms): 821 to 852 s each on 16 vCPUs (AMD EPYC, Intel Xeon)."]}